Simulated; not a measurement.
{"formula": "Si", "space_group": "Imma", "property": "refractive index and optical absorption", "method": {"name": "r²SCAN by independent particles, moved to HSE06's gap, without excitons, local fields, phonons or spin–orbit coupling", "program": "dft", "known_error": "In our tests on 54 crystals with direct gaps over 1.2 eV, it missed the refractive index measured below the gap by 3% on average, while Abbe numbers were about a quarter too high, and absorption near the edge was often only half the measured."}, "notes": ["The onsets share the error of HSE06's gap. In our tests on 150 semiconductors to which it gave 1 to 4 eV, HSE06 missed the measured gap by 0.3 eV on average, and was up to about 1 eV too narrow in ionic ones.", "Coordinates of k are in the reciprocal axes of the conventional cell."], "caution": "Some of these results are doubtful; see the notes after them.", "structure": {"cell": {"a": 3.851, "b": 7.359, "c": 17.584}, "sites": [["Si", "4e", 0, 0.25, 0.2093], ["Si", "4e", 0, 0.25, 0.7861], ["Si", "8h", 0, 0.0094, 0.8695], ["Si", "8h", 0, 0.0802, 0.5583]], "relaxed_in": "r²SCAN", "starting_structure": "a calculated one from the Open Quantum Materials Database"}, "values": {"refractive_index_at_long_wavelengths": 3.39, "electronic_permittivity": 11.5, "refractive_index_at_589_nm": 3.94, "refractive_index_at_589_nm_by_polarisation": {"along a": 3.87, "along b": 4.05, "along c": 3.9}, "birefringence_at_long_wavelengths": 0.068, "birefringence_at_589_nm": 0.178, "abbe_number": null, "onset_of_direct_absorption_at_1_per_μm_eV": 1.97, "onset_above_band_gap_eV": 0.52, "onset_of_direct_absorption_at_10_per_μm_eV": 2.75, "direct_absorption_at_589_nm_per_μm": 1.6, "efficiency_of_an_ideal_solar_cell_0.5_μm_thick_by_direct_absorption_percent": 18.1}, "measured": ["Measured on Si (Fd-3m): electronic permittivity 11.9 (300 K).", "Measured on Si (Fd-3m): electronic permittivity 12.", "Measured on Si (Fd-3m): electronic permittivity 12 (rounded value).", "Measured on Si (Fd-3m): refractive index 3.42 (mid-infrared).", "Measured on Si (Fd-3m): refractive index 3.4179 (at 10000 nm, 300 K).", "Measured on Si (Fd-3m): refractive index 3.4 (rounded).", "Measured on Si (diamond, Fd-3m): refractive index 3.44 (at 2500 nm).", "Measured on Si (diamond, Fd-3m): refractive index 3.4975 (at 1350 nm).", "Measured on Si (Fd-3m): refractive index 3.4178 (at 10500 nm, 299 K).", "Measured on Si (Fd-3m): refractive index 3.5 (mid-infrared)."], "ground_state": {"method": "r²SCAN", "program": "dft", "energy_above_hull_meV_per_atom": 78, "magnetic_order": "none"}, "notes_on_the_results": {"notes": ["Every transition is moved up by 0.37 eV, which makes the least direct gap 1.52 eV, as in HSE06. The band gap in HSE06 is 1.44 eV, and without phonons nothing is absorbed between the two.", "The transition across r²SCAN's least direct gap, at a point near k = (0, 0.4, 1), is weak: its Kane energy 2|p|²/m is 0.19 eV, as a mean over polarisations (0.56 along a, 0.00 along b and 0.00 along c). The first transition at that point whose mean Kane energy is 1 eV or more lies 1.34 eV higher.", "Direct absorption that is under 1 per μm, but can still matter in a thick piece, begins at the least direct gap of 1.52 eV.", "Some polarisation reaches 1 per μm at 1.87 eV, and at 2.09 eV all of them do, a spread of 0.22 eV. By axis, it is first reached at 2.01 eV along a, 1.87 eV along b and 2.09 eV along c.", "Up to 9 eV, the mean ε₂, smoothed by 0.1 eV, has a peak of 32 at 4.5 eV.", "Light of 589 nm lies above the direct gap, so the index there is the real part of a complex one, which we haven't tested and which can change fast with the wavelength. The mean index rises by 0.4770 from 656 to 486 nm, for an Abbe number of 6.2, which doesn't count, since the crystal absorbs at or near those wavelengths.", "Sunlight (AM1.5G) offers 31.1 mA/cm² above the band gap of 1.44 eV, of which a film 500 nm thick on a mirror, with no reflection at its front, absorbs 17.3 by direct transitions. With only the radiative loss of a perfect absorber with that gap, a film's efficiency would be 18.1%.", "The remaining notes are on the crystal's structure and ground state.", "Another structure of this formula, a measured one (COD 4104917) in space group Fd-3m, lies 78 meV per atom below the crystal.", "At its size, the gap in r²SCAN is typically 20 to 40% too narrow, by our tests, and can be under half the real one."]}, "run_times": {"this_property": ["HSE06 single point with band energies (12 atoms, 80 k-points, bands at 8 k-points): 16 s on 16 vCPUs (Intel Xeon).", "r²SCAN single point with independent-particle optics (12 atoms, 64 k-points, 32-point k-mesh for the optics, 72 bands, k·p interpolation between the k-points): 29 s on 4 vCPUs (AMD EPYC).", "r²SCAN single point with independent-particle optics (12 atoms, 64 k-points, 1 k-point for the optics, 18 empty bands): 7 s on 4 vCPUs (AMD EPYC).", "Together these used 6.7 vCPU-minutes."]}}